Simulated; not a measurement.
{"formula": "YAgSiS4", "space_group": "P2_1/m", "property": "relaxed structure and formation energy", "method": {"name": "r²SCAN", "program": "dft", "known_error": "On compounds other than oxides and halides in our tests, it missed measured formation enthalpies by 0.06 eV per atom and volumes by 1.6% on average. Its competing phases and elements may have used one too. Put on one zero, their energies agreed within 0.13 meV per atom in nine of ten, but about one magnetic run in fifty ended in another state."}, "notes": ["The hull is built from a list of measured and predicted phases of these elements, in the same method. Most of those were relaxed by a learned potential and then loosely by DFT, which in a few left the potential's cell as it was.", "In our tests the cohesive energies of 22 transition metals missed by 0.4 eV per atom on average, and a compound carries its elements' errors in proportion.", "A label such as S1 counts that element's sites, in the structure's order.", "Our list of phases has no other structure of this formula, so none was compared.", "r²SCAN puts Cu's and Ag's filled d levels too high, so such a compound's gap is typically 0.6 to 1.1 eV too narrow, and can close."], "structure": {"cell": {"a": 6.409, "b": 6.636, "c": 7.487, "beta": 96.02}, "sites": [["Ag", "2e", 0.1518, 0.25, 0.0191], ["Y", "2e", 0.2245, 0.25, 0.5571], ["Si", "2e", 0.7217, 0.25, 0.6896], ["S", "2e", 0.49, 0.25, 0.8631], ["S", "2e", 0.6001, 0.25, 0.4172], ["S", "4f", 0.06, 0.5043, 0.2685]], "relaxed_in": "r²SCAN", "before_relaxation": {"source": "a calculated one from the Alexandria database", "space_group": "P2_1/m", "cell": {"a": 6.452, "b": 6.647, "c": 7.598, "beta": 94.11}, "sites": [["Ag", "2e", 0.1323, 0.25, 0.0133], ["Y", "2e", 0.2241, 0.25, 0.557], ["Si", "2e", 0.7149, 0.25, 0.6882], ["S", "2e", 0.4753, 0.25, 0.858], ["S", "2e", 0.6051, 0.25, 0.4191], ["S", "4f", 0.0673, 0.5038, 0.2712]]}}, "values": {"formation_energy_eV_per_atom": -1.173, "energy_above_hull_meV_per_atom": 56, "cohesive_energy_eV_per_atom": 4.53, "band_gap_eV": 2.27, "gap_is_direct": true, "least_direct_gap_eV": 2.27, "density_g_per_cm3": 3.7, "volume_Å3_per_atom": 22.62, "magnetic_order": "none", "dimensions_of_bonding": 3, "is_polar": false, "nearest_neighbours_Å": {"Si–S": 2.07, "Ag–S": 2.57, "Y–S": 2.71}, "neighbours": {"Ag": "5 S (1 at 2.57, 2 at 2.63 and 2 at 2.92 Å) [distorted AgS₅ square pyramid]", "Y": "8 S (6 at 2.71 to 2.86 and 2 at 3.50 Å) and 2 Si at 3.24 and 3.47 Å [1 more S at 4.03 Å]", "Si": "4 S (1 at 2.07, 1 at 2.11 and 2 at 2.15 Å) [SiS₄ tetrahedron, angles 99 to 114°]", "S1": "1 Si at 2.07 Å, 1 Ag at 2.57 Å and 1 Y at 2.71 Å", "S2": "1 Si at 2.11 Å and 3 Y (1 at 2.72 and 2 at 3.50 Å)", "S3": "1 Si at 2.15 Å, 2 Ag at 2.63 and 2.92 Å and 2 Y at 2.85 and 2.86 Å"}, "shortest_distances_of_other_pairs_Å": {"Ag–Si": 3.5, "Ag–Y": 3.54, "Ag–Ag": 3.84}, "lowest_mixture_of_other_formulas": [{"formula": "Y4Si3S12", "space_group": "P2_1/c", "share_of_atoms": 0.633, "formation_energy_eV_per_atom": -1.633, "structure_is_by_analogy": true}, {"formula": "Ag10Si3S11", "space_group": "P-1", "share_of_atoms": 0.343, "formation_energy_eV_per_atom": -0.4, "structure_is_from": "the Materials Project"}, {"formula": "Y2S3", "space_group": "Ia-3", "share_of_atoms": 0.024, "formation_energy_eV_per_atom": -2.408, "structure_is_by_analogy": true}], "energy_above_that_mixture_meV_per_atom": 56}, "measured": ["Measured on AgYSiS4 (P21/c): band gap 3.18 eV."], "notes_on_the_results": {"notes": ["DFT reaches this structure both by itself and after a learned potential has taken the relaxation's first steps. No distortion of lower symmetry was looked for, except any that an order of spins or orbitals brings, so the crystal may be unstable against one.", "Through its 5 S, Ag shares a face with 1 Y, edges with 2 Ag, 1 Y and 1 Si, and corners with 4 Y and 3 Si. Through its 8 S, Y shares a face with 1 Ag, edges with 1 Ag, 4 Y and 4 Si, and corners with 4 Ag and 2 Y. Through its 4 S, Si shares edges with 1 Ag and 4 Y, and corners with 3 Ag.", "The formation energy is relative to fcc Ag, hcp Y (ferromagnetic in r²SCAN, unlike the real metal; the moments lower that metal by about 40 meV per Y atom), diamond Si and orthorhombic S₈.", "The Y₂S₃ in the mixture lies 9 meV per atom below a measured form, which is in space group P2_1/m (COD 4030479).", "No moments survive from a start with parallel spins.", "The band gap is direct, at Γ. The valence bands are as high at the zone-boundary point k = (0.5, 0, 0), to within 0.01 eV. Here k is in the reciprocal axes of the conventional cell."]}, "run_times": {"relaxation_and_ground_state": ["The learned potential PET-MAD, first guess at the structure, which DFT may not use (14 atoms): 11 s on 4 vCPUs (Intel Xeon).", "r²SCAN single point, 3 runs (14 atoms): from 16 s (36 k-points, spin-polarised) to 20 s (120 k-points) on 4 vCPUs (AMD EPYC), summing to 52 s.", "r²SCAN relaxation (14 atoms, 36 k-points, 6 steps): 11 s on 16 vCPUs (AMD EPYC).", "r²SCAN relaxation (14 atoms, 3×3×3 k-mesh, 5 steps): 13 s on 4 vCPUs (AMD EPYC).", "r²SCAN single point with band energies (14 atoms, 36 k-points, bands at 73 k-points): 8 s on 16 vCPUs (AMD EPYC).", "r²SCAN single point with band energies, 2 runs (14 atoms, 36 k-points): 11 s (bands at 10 k-points) and 12 s (bands at 20 k-points) on 4 vCPUs (AMD EPYC).", "Together these used 12 vCPU-minutes."]}}